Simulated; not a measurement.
{"formula": "SrHBr3", "space_group": "Pna2_1", "property": "Bader charges", "method": {"name": "r²SCAN+rVV10, with Bader's analysis of the density", "program": "our DFT code", "known_error": "In our tests on over 100 crystals, our DFT code's and VASP's mean charges of an element differed by 0.01 e in the median, and by about 0.3 e at most, in perchlorates, where our DFT code's match a calculation with all the electrons."}, "notes": ["Sites are numbered by element in the order of the structure's list, and are given only where an element's atoms differ by 0.05 e or more.", "A Bader charge is not an oxidation state: in a salt it's usually smaller, and in an alloy it also counts how the atoms share the space.", "Our own script averages the atoms' charges, and gives any maximum of the density on a bond between two like atoms of a non-metal or metalloid to those atoms.", "The remaining notes are on the crystal's structure and ground state.", "The gap of a halide in r²SCAN+rVV10 is typically 25 to 35% too narrow, by our tests."], "structure": {"cell": {"a": 8.572, "b": 8.127, "c": 7.917}, "sites": [["Sr", "4a", 0.1377, 0.1295, 0], ["H", "4a", 0.0622, 0.6288, 0.0893], ["Br", "4a", 0.0004, 0.4955, 0.4665], ["Br", "4a", 0.1487, 0.8164, 0.2365], ["Br", "4a", 0.153, 0.8563, 0.7243]], "relaxed_in": "r²SCAN+rVV10", "starting_structure": "a calculated one from the Alexandria database"}, "values": {"mean_charges_e": {"Sr": 1.61, "H": 0.25, "Br": -0.62}, "charges_of_unlike_sites_e": {"Br1": -0.36, "Br2": -0.71, "Br3": -0.8}, "mean_basin_volumes_Å3": {"Sr": 19.5, "H": 4.2, "Br": 37.1}}, "ground_state": {"method": "r²SCAN+rVV10", "program": "our DFT code", "energy_above_hull_meV_per_atom": 28, "magnetic_order": "none"}, "notes_on_the_results": {"notes": ["The basins leave out 2% of the cell, where the density is under 0.001 electrons per bohr³."]}, "run_times": {"this_property": ["Our DFT code, r²SCAN+rVV10 single point with Bader charges (20 atoms, 96 k-points): 21 s on 16 vCPUs (Intel Xeon)."]}}